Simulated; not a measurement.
{"formula": "MnCrNbO6", "space_group": "P4_2nm", "property": "infrared spectrum", "method": {"name": "r²SCAN+U (U = 1.7 eV on Mn and 1 eV on Cr), from the harmonic vibrations at Γ and the Born charges, with those charges from Berry phases, and with the electronic permittivity in HSE06", "program": "dft", "known_error": "In our tests of r²SCAN on 200 measured infrared and Raman lines of 41 crystals, half of the frequencies were within 1.6% and nine in ten within 7%, soft ones worst, but no intensity was compared with a measurement; none of those tests was on a magnet."}, "notes": ["In our tests HSE06's electronic permittivity was 5% below the measured one in MnO, and 7 to 25% below PBEsol+U's in four oxides.", "By symmetry, the optical modes are 3B1 + 9B2, seen in Raman spectra alone; 8A1 + 14E, seen in both Raman and infrared spectra; and 3A2, seen in neither.", "Only a few kinds of bond are examined in naming a mode's motion, so it may also stretch others.", "The lines are at their harmonic, transverse frequencies. Stability away from Γ wasn't calculated. Intensities are areas, averaged over directions and for a mole of the formula as it's written. A relative one has the largest as 100, and is null where symmetry forbids the line. Brackets give the direction of the field that is absorbed. Only the main shares of the kinetic energy are given.", "The remaining notes are on the crystal's structure and ground state.", "In our tests on oxides, the gap in r²SCAN with a U missed measured ones by 0.5 eV on average, and was about as often too wide as too narrow.", "r²SCAN+U can choose the wrong magnetic order, or give one to a crystal that really has none."], "values": {"infrared_active_lines": 22, "strongest_line_cm-1": 440, "its_intensity_km_per_mol": 3050, "total_intensity_km_per_mol": 13767, "highest_polar_longitudinal_frequency_cm-1": 801, "lines": [{"frequency_cm-1": 92, "symmetry": "E (⊥ c)", "relative_intensity": 1, "raman_active": true, "kinetic_energy": "Nb 73%, Mn 15%"}, {"frequency_cm-1": 139, "symmetry": "B1", "relative_intensity": null, "raman_active": true, "kinetic_energy": "O 100%"}, {"frequency_cm-1": 198, "symmetry": "B2", "relative_intensity": null, "raman_active": true, "kinetic_energy": "Nb 54%, Cr 21%, Mn 18%"}, {"frequency_cm-1": 200, "symmetry": "E (⊥ c)", "relative_intensity": 0, "raman_active": true, "kinetic_energy": "Cr 48%, Mn 30%, O 22%"}, {"frequency_cm-1": 219, "symmetry": "A2", "relative_intensity": null, "raman_active": false, "kinetic_energy": "O 100%"}, {"frequency_cm-1": 235, "symmetry": "E (⊥ c)", "relative_intensity": 40, "raman_active": true, "kinetic_energy": "Nb 58%, O 31%"}, {"frequency_cm-1": 272, "symmetry": "A2", "relative_intensity": null, "raman_active": false, "kinetic_energy": "O 100%"}, {"frequency_cm-1": 292, "symmetry": "B2", "relative_intensity": null, "raman_active": true, "kinetic_energy": "Nb 31%, O 27%, Cr 24%"}, {"frequency_cm-1": 293, "symmetry": "E (⊥ c)", "relative_intensity": 22, "raman_active": true, "kinetic_energy": "O 86%"}, {"frequency_cm-1": 304, "symmetry": "E (⊥ c)", "relative_intensity": 0, "raman_active": true, "kinetic_energy": "Cr 52%, O 25%, Mn 22%"}, {"frequency_cm-1": 307, "symmetry": "A1 (∥ c)", "relative_intensity": 50, "raman_active": true, "kinetic_energy": "Nb 64%, O 26%"}, {"frequency_cm-1": 334, "symmetry": "E (⊥ c)", "relative_intensity": 2, "raman_active": true, "kinetic_energy": "O 70%, Cr 24%"}, {"frequency_cm-1": 352, "symmetry": "E (⊥ c)", "relative_intensity": 0, "raman_active": true, "kinetic_energy": "O 47%, Mn 30%"}, {"frequency_cm-1": 353, "symmetry": "B2", "relative_intensity": null, "raman_active": true, "kinetic_energy": "Mn 40%, Cr 34%, O 26%"}, {"frequency_cm-1": 359, "symmetry": "B1", "relative_intensity": null, "raman_active": true, "kinetic_energy": "O 100%"}, {"frequency_cm-1": 364, "symmetry": "E (⊥ c)", "relative_intensity": 64, "raman_active": true, "kinetic_energy": "Mn 44%, O 37%, Cr 15%"}, {"frequency_cm-1": 393, "symmetry": "A1 (∥ c)", "relative_intensity": 6, "raman_active": true, "kinetic_energy": "Cr 64%, Mn 31%"}, {"frequency_cm-1": 395, "symmetry": "B1", "relative_intensity": null, "raman_active": true, "kinetic_energy": "O 100%"}, {"frequency_cm-1": 425, "symmetry": "A2", "relative_intensity": null, "raman_active": false, "kinetic_energy": "O 100%"}, {"frequency_cm-1": 440, "symmetry": "A1 (∥ c)", "relative_intensity": 100, "raman_active": true, "kinetic_energy": "O 46%, Mn 45%", "motion": "stretches Mn–O"}, {"frequency_cm-1": 447, "symmetry": "E (⊥ c)", "relative_intensity": 0, "raman_active": true, "kinetic_energy": "O 95%", "motion": "stretches Nb–O and Mn–O"}, {"frequency_cm-1": 454, "symmetry": "E (⊥ c)", "relative_intensity": 11, "raman_active": true, "kinetic_energy": "O 85%"}, {"frequency_cm-1": 468, "symmetry": "B2", "relative_intensity": null, "raman_active": true, "kinetic_energy": "O 93%"}, {"frequency_cm-1": 500, "symmetry": "E (⊥ c)", "relative_intensity": 7, "raman_active": true, "kinetic_energy": "O 91%"}, {"frequency_cm-1": 517, "symmetry": "E (⊥ c)", "relative_intensity": 15, "raman_active": true, "kinetic_energy": "O 90%", "motion": "stretches Mn–O"}, {"frequency_cm-1": 525, "symmetry": "A1 (∥ c)", "relative_intensity": 3, "raman_active": true, "kinetic_energy": "O 99%"}, {"frequency_cm-1": 546, "symmetry": "A1 (∥ c)", "relative_intensity": 0, "raman_active": true, "kinetic_energy": "O 95%"}, {"frequency_cm-1": 571, "symmetry": "B2", "relative_intensity": null, "raman_active": true, "kinetic_energy": "O 89%", "motion": "stretches Mn–O"}, {"frequency_cm-1": 571, "symmetry": "E (⊥ c)", "relative_intensity": 78, "raman_active": true, "kinetic_energy": "O 88%", "motion": "stretches Nb–O"}, {"frequency_cm-1": 600, "symmetry": "E (⊥ c)", "relative_intensity": 48, "raman_active": true, "kinetic_energy": "O 95%", "motion": "stretches Nb–O"}, {"frequency_cm-1": 646, "symmetry": "B2", "relative_intensity": null, "raman_active": true, "kinetic_energy": "O 98%", "motion": "stretches Nb–O"}, {"frequency_cm-1": 659, "symmetry": "A1 (∥ c)", "relative_intensity": 2, "raman_active": true, "kinetic_energy": "O 99%", "motion": "stretches Nb–O and Mn–O"}, {"frequency_cm-1": 661, "symmetry": "B2", "relative_intensity": null, "raman_active": true, "kinetic_energy": "O 81%", "motion": "stretches Mn–O"}, {"frequency_cm-1": 680, "symmetry": "A1 (∥ c)", "relative_intensity": 2, "raman_active": true, "kinetic_energy": "O 98%"}, {"frequency_cm-1": 725, "symmetry": "B2", "relative_intensity": null, "raman_active": true, "kinetic_energy": "O 82%", "motion": "stretches Nb–O"}, {"frequency_cm-1": 796, "symmetry": "A1 (∥ c)", "relative_intensity": 0, "raman_active": true, "kinetic_energy": "O 100%", "motion": "stretches Nb–O"}, {"frequency_cm-1": 821, "symmetry": "B2", "relative_intensity": null, "raman_active": true, "kinetic_energy": "O 97%", "motion": "stretches Nb–O"}]}, "structure": {"cell": {"a": 4.575, "c": 8.883}, "sites": [["Mn", "2a", 0, 0, 0], ["Cr", "2a", 0, 0, 0.3325], ["Nb", "2a", 0, 0, 0.6636], ["O", "4c", 0.1903, 0.1903, 0.1621], ["O", "4c", 0.1929, 0.1929, 0.8381], ["O", "4c", 0.2043, 0.2043, 0.5026]], "relaxed_in": "r²SCAN+U (U = 1.7 eV on Mn and 1 eV on Cr)", "starting_structure": "a calculated one from the Alexandria database"}, "ground_state": {"method": "r²SCAN+U", "program": "dft", "energy_above_hull_meV_per_atom": 10, "magnetic_order": "antiferromagnetic"}, "notes_on_the_results": {"notes": ["The Born charges, as means over directions and each element's atoms, are 4.92 for Mn, 3.32 for Cr, 7.82 for Nb and −2.68 for O. A line's dipole needn't follow from the mean Born charges, since their principal values run from 3.67 to 5.58 for Mn, from 2.01 to 4.30 for Cr and from −4.48 to −1.02 for O."]}, "run_times": {"this_property": ["r²SCAN+U finite-difference Γ-point phonons with their ground state (36 atoms, 75 k-points, spin-polarised): 22 min on 16 vCPUs (Intel Xeon).", "r²SCAN+U single point with Berry-phase polarisation, 22 runs (36 atoms, 6×6×6 k-mesh, spin-polarised): 37 s to 9.3 min each on 16 vCPUs, summing to 79 min.", "HSE06 single point (36 atoms, 32 k-points, spin-polarised): 2.7 min on 16 vCPUs (Intel Xeon).", "HSE06 DFPT permittivity and Born charges with their ground state (36 atoms, 32 k-points, further k-points of its own for the field's response, spin-polarised): 13 min on 32 vCPUs (Intel Xeon).", "Together these used 35 vCPU-hours."]}}